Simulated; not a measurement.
{"formula": "FeCoGe4", "space_group": "I4/mcm", "property": "plasma frequency and Fermi velocity", "method": {"name": "r²SCAN", "program": "The DFT code and BoltzTraP2 26.3.1", "known_error": "In our tests on 28 metals, its plasma frequencies missed the measured ones by 13% in the median and were mostly too high, most of all in the magnets Fe and FeSn, at 1.7 and 2.6 times the measured."}, "notes": ["BoltzTraP2 interpolated the bands from 476 irreducible k-points. The sums over the Fermi surface are at 300 K, without spin–orbit coupling. The plasma frequency is Drude's, unscreened. All electrons are taken to have one mean free path λ, which isn't calculated. Correlations that make electrons heavier are left out.", "These are the figures of the magnetic order that is given, and can change much with that order.", "The remaining notes are on the crystal's structure and ground state.", "r²SCAN puts the magnetic metals Cr, Fe and Co too low in energy beside many of their compounds, so one that has been made can seem unstable, most of all where that element is among its competing phases.", "r²SCAN can give a metal moments that are too large, or that the real one lacks, and can choose the wrong order."], "values": {"plasma_frequency_eV": 1.93, "rms_fermi_velocity_1e5_m_per_s": 2.46, "resistivity_times_mean_free_path_1e-16_ohm_m2": 35.3}, "structure": {"cell": {"a": 5.775, "c": 10.34}, "sites": [["Fe", "4c", 0, 0, 0], ["Co", "4a", 0, 0, 0.25], ["Ge", "16l", 0.1566, 0.6566, 0.1324]], "relaxed_in": "r²SCAN", "starting_structure": "a calculated one from the Alexandria database"}, "ground_state": {"method": "r²SCAN", "program": "dft", "energy_above_hull_meV_per_atom": 201, "magnetic_order": "antiferromagnetic"}, "notes_on_the_results": {"notes": ["On their own k-mesh, these sums have 0.34 states per eV and atom at the Fermi level.", "The resistivity times λ is 34.8 × 10⁻¹⁶ Ω m² in the ab plane and 36.4 along c, with a harmonic mean of 35.3."]}, "run_times": {"this_property": ["r²SCAN single point with band energies, 5 runs (12 atoms, 600 k-points, spin-polarised): from 29 s (bands at 67 k-points) to 76 s (bands at 320 k-points) on 16 vCPUs, summing to 4.1 min.", "BoltzTraP2, band interpolation and Boltzmann transport, 3 runs (12 atoms, 14 bands): from 5 s (476 irreducible k-points) to 6 s (168 irreducible k-points) on 4 vCPUs (AMD EPYC), summing to 17 s.", "Together these used 67 vCPU-minutes."]}}